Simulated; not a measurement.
{"material": "CoSi₂ on InGaAs₂(001)", "family": "semiconductors under one contact", "design": {"semiconductor": "InGaAs2", "face": "(001)", "contact": "CoSi2"}, "name": "CoSi₂ on InGaAs₂(001)", "semiconductor": "InGaAs2", "semiconductor_face": "(001)", "contact": "CoSi2", "contact_structure": "fluorite type", "contact_space_group": "Fm-3m", "spin": "none, so any magnetic order is left out", "terminating_element": null, "segregated_element": null, "method": "Periodic cells of alternating semiconductor and contact, each with two interfaces and its own orientation of the contact, which takes the strain. The learned potential PET-MAD chose each cell's endings and arrangement. Our DFT code then relaxed all but the semiconductor's middle in r²SCAN (PAW, 480 eV). A barrier joins r²SCAN's Fermi level to the bulk's HSE06 band edges through the electrostatic potential in that middle, with spin–orbit coupling in the valence edge. It and the interface energy are means of the cell's two interfaces. The interface energy is against the bulk semiconductor and the strained contact, whose strain energy is the learned potential's, at the chemical potentials given, which are in the middle of any range that is left free, and against the pure element for any added atoms. That with no reservoir has each cell at the potentials that favour it least, of those that the two crystals allow with the difference between the two mixed elements held as given. A relaxation has settled once its forces are under 0.12 eV/Å and the next step promises under 0.03 eV, or once they are under 0.35 eV/Å and two steps have gained under 0.03 eV.", "check_against_measurements": {"summary": "The calculated electron barriers were compared with 84 published values, for cleanly laid metals and a few silicides on 16 semiconductors, and their difference between two semiconductors under one contact was 0.42 eV off (root mean square), or 0.38 eV without two partly finished cases. Diamond, SiC, GaN and ZnO were then set aside, as their barriers had been 0.6 to 1.2 eV off in separate checks of changing the contact, and on the other eleven it was 0.30 eV off, against 0.58 eV for predicting none, with barriers that were 0.16 eV too low on average, and nearly 0.4 eV on ZnS, ZnTe and CdTe. The difference between two contacts on one III–V crystal was worse than predicting none, and so was that between two nitrides or other such compounds on Si or Ge. On Ge, counting a later comparison, six of the seven contacts that were calculated under 0.35 eV measure 0.49 to 0.60. The ordered alloys, InAs, GaSb, AlSb, AlP, BP, BAs, BeTe, CdSe, the polar faces of CdS, compound contacts on any of these but Si and Ge, hole barriers, interface energies and the effect of changing the face are unchecked.", "properties": {"electron barrier": {"bar": "missed, with an error in a change of 0.42 eV, against a bar of 0.40 and 1.50 for predicting no change, once two partly finished cases are counted", "least_change_taken_as_resolved": "0.45 eV"}}, "failed": {"a barrier's change between two contacts on one III–V crystal": "an error in a change of 0.22 eV, against a bar of 0.40 and 0.17 for predicting no change", "a barrier's change between two nitrides or other such compounds on Si or Ge": "an error in a change of 0.36 eV, against a bar of 0.40 and 0.26 for predicting no change"}}, "notes": ["with one cell, the barrier is that of the arrangement found, and another search could give a different one", "arsenic's chemical potential is against its layers as r²SCAN relaxed them, which lie much further apart than in grey arsenic", "every interface is clean and at 0 K; the search lets the outer 3 to 4 Å of each crystal mix, which for a reactive metal can take up most or all of the contact, as that may be only 11 Å thick", "the search is short and can miss the lowest arrangement, and the barriers have no image lowering or band bending", "the k-mesh is shifted to leave out the zone's centre, so states at a band's very edge aren't sampled; a negative barrier means that the Fermi level lies in the band, and its size is rough", "VASP supplied the band edges' small steps from the k-mesh to the true extrema, and the spin–orbit shift", "the two mixed elements' chemical potentials differ as the energies of formation of InAs and GaAs do, or as nearly as the contact allows", "InGaAs₂ is an ordered crystal, which stands for the alloy with equal parts"], "caution": "Some of these results are doubtful; see the notes after them.", "electron_barrier_eV": 0.04, "hole_barrier_eV": 0.48, "hse06_band_gap_eV": 0.52, "interface_energy_J_per_m2": 1.83, "interface_energy_with_no_reservoir_J_per_m2": 2.42, "values_are": "means over the cells", "cells_without_a_result": 0, "barrier_standard_error_eV": 0.14, "barrier_standard_error_is": "from the 0.14 eV by which such a contact's cells usually scatter", "chemical_potentials_against_the_elements_eV": {"In": -0.36, "Ga": -0.49, "As": -0.36, "Co": -0.62, "Si": -0.31}, "cells": [{"contact_face": "(100)", "contact_strains_percent": [-1.1, -1.1], "area_angstrom2": 69.0, "formula": "As32Co32Ga14In16Si50", "electron_barrier_eV": 0.04, "hole_barrier_eV": 0.48, "interface_energy_J_per_m2": 1.83, "rough_electron_barriers_at_the_semiconductors_upper_and_lower_faces_from_the_field_in_its_middle_eV": [-0.03, 0.11], "depth_of_the_deepest_atom_whose_bonding_differs_from_the_bulks_angstrom": 4.3, "k_mesh": [4, 4, 1], "largest_force_eV_per_angstrom": 0.096, "relaxation_settled": true, "thickest_mixed_layer_angstrom": 0.0, "contact_atoms": 82, "contact_atoms_over_3.6_angstrom_from_the_semiconductors": 51, "structure_from_the_learned_potential": {"lattice_angstrom": [[8.308, 0.0, 0.0], [0.0, 8.308, 0.0], [2.872, -0.625, 37.388]], "species": ["Co", "Co", "Co", "Co", "Co", "Si", "Si", "Si", "Si", "Si", "Si", "Si", "Si", "Si", "Si", "Co", "Co", "Co", "Co", "Co", "Co", "As", "As", "As", "As", "In", "In", "In", "In", "As", "As", "As", "As", "Ga", "Ga", "Ga", "Ga", "As", "As", "As", "As", "In", "In", "In", "In", "As", "As", "As", "As", "Ga", "Ga", "Ga", "Ga", "As", "As", "As", "As", "In", "In", "In", "In", "As", "As", "As", "As", "Ga", "Ga", "Ga", "Ga", "As", "As", "As", "As", "In", "In", "In", "In", "As", "As", "As", "As", "Ga", "Ga", "Co", "Co", "Co", "Co", "Co", "Co", "Si", "Si", "Si", "Si", "Si", "Si", "Si", "Si", "Si", "Si", "Co", "Co", "Co", "Co", "Co", "Si", "Si", "Si", "Si", "Si", "Si", "Si", "Si", "Si", "Si", "Co", "Co", "Co", "Co", "Co", "Si", "Si", "Si", "Si", "Si", "Si", "Si", "Si", "Si", "Si", "Co", "Co", "Co", "Co", "Co", "Si", "Si", "Si", "Si", "Si", "Si", "Si", "Si", "Si", "Si"], "cartesian_positions_angstrom": [[3.106, 0.225, -15.764], [4.759, 5.199, -15.676], [1.436, 3.594, -15.677], [8.087, 6.874, -15.65], [6.469, 1.904, -15.621], [4.716, 1.031, -14.396], [2.276, 1.892, -14.397], [1.488, 7.712, -14.392], [3.955, 6.874, -14.373], [5.564, 3.619, -14.35], [7.304, 0.154, -14.322], [0.622, 5.244, -14.307], [3.09, 4.395, -14.263], [8.212, 2.76, -14.26], [6.414, 6.049, -14.256], [6.496, 1.896, -13.089], [3.928, 2.662, -13.041], [5.559, 7.763, -12.985], [2.287, 6.139, -12.965], [0.737, 0.956, -12.932], [7.262, 4.395, -12.914], [2.834, 8.282, -11.91], [0.937, 4.678, -11.752], [5.515, 3.545, -11.608], [7.235, 0.307, -11.513], [6.284, 6.118, -10.77], [1.902, 2.289, -10.621], [2.108, 6.504, -10.05], [6.225, 1.926, -9.655], [4.335, 6.16, -8.768], [8.178, 6.298, -8.73], [3.875, 2.001, -8.648], [0.196, 2.159, -8.533], [-0.002, 0.011, -7.263], [8.347, 4.266, -7.264], [4.125, -0.09, -7.317], [4.162, 4.116, -7.331], [6.206, 8.32, -5.939], [6.241, 4.151, -5.941], [2.073, -0.039, -5.915], [2.114, 4.184, -5.918], [6.231, 6.231, -4.323], [6.231, 2.077, -4.323], [2.077, 6.231, -4.323], [2.077, 2.077, -4.323], [0.0, 6.231, -2.726], [8.308, 2.077, -2.726], [4.154, 6.231, -2.726], [4.154, 2.077, -2.726], [0.0, 0.0, -1.363], [8.308, 4.154, -1.363], [4.154, 0.0, -1.363], [4.154, 4.154, -1.363], [6.231, 8.308, 0.0], [6.231, 4.154, 0.0], [2.077, 0.0, 0.0], [2.077, 4.154, 0.0], [6.231, 6.231, 1.597], [6.231, 2.077, 1.597], [2.077, 6.231, 1.597], [2.077, 2.077, 1.597], [0.0, 6.231, 3.195], [8.308, 2.077, 3.195], [4.154, 6.231, 3.195], [4.154, 2.077, 3.195], [0.0, 0.0, 4.557], [8.308, 4.154, 4.557], [4.154, 0.0, 4.557], [4.154, 4.154, 4.557], [6.239, 8.216, 5.922], [6.215, 3.996, 5.928], [2.044, 0.074, 5.952], [2.115, 4.257, 5.924], [1.879, 2.208, 7.5], [6.308, 6.081, 7.478], [2.187, 6.324, 7.576], [6.155, 1.913, 7.604], [3.938, 1.924, 9.088], [0.092, 6.129, 9.155], [8.215, 2.636, 9.263], [4.268, 7.25, 9.247], [7.761, 0.099, 9.732], [5.129, 4.889, 9.96], [7.593, 4.603, 10.844], [2.844, 6.276, 10.922], [1.016, 1.386, 10.974], [3.532, 0.532, 10.985], [5.843, 7.846, 11.001], [4.293, 2.973, 11.058], [1.023, 5.433, 12.171], [1.784, 7.892, 12.188], [6.82, 6.241, 12.272], [7.638, 0.437, 12.255], [0.142, 2.993, 12.28], [6.002, 3.771, 12.322], [5.226, 1.305, 12.305], [3.471, 4.615, 12.346], [2.619, 2.19, 12.366], [4.304, 7.027, 12.441], [0.188, 7.077, 13.573], [3.477, 0.45, 13.594], [6.846, 2.085, 13.626], [1.778, 3.817, 13.653], [5.181, 5.419, 13.697], [6.847, 6.273, 14.985], [3.483, 4.602, 14.993], [0.165, 2.944, 15.004], [5.15, 1.27, 14.966], [1.833, 7.926, 14.959], [2.649, 2.115, 14.966], [7.666, 0.424, 14.968], [4.322, 7.109, 15.002], [0.989, 5.461, 14.998], [6.0, 3.742, 15.001], [7.643, 4.606, 16.338], [4.312, 2.921, 16.311], [1.005, 1.269, 16.315], [5.991, 7.933, 16.319], [2.661, 6.275, 16.325], [4.328, 7.1, 17.673], [1.004, 5.436, 17.676], [5.982, 3.76, 17.668], [2.659, 2.106, 17.674], [7.657, 0.445, 17.673], [0.172, 2.935, 17.668], [5.157, 1.278, 17.677], [1.832, 7.927, 17.674], [6.82, 6.27, 17.678], [3.486, 4.595, 17.661], [5.146, 5.421, 19.003], [1.822, 3.768, 19.016], [6.825, 2.106, 19.023], [3.485, 0.451, 19.024], [0.183, 7.093, 19.032], [1.834, 7.932, 20.376], [6.824, 6.238, 20.34], [3.484, 4.602, 20.346], [0.185, 2.921, 20.37], [5.148, 1.298, 20.356], [5.981, 3.766, 20.361], [2.656, 2.109, 20.37], [7.682, 0.46, 20.366], [4.3, 7.076, 20.334], [0.993, 5.42, 20.382]]}, "structure_relaxed_in_r2scan": {"lattice_angstrom": [[8.308, 0.0, 0.0], [0.0, 8.308, 0.0], [2.901, -0.585, 37.38]], "species": ["Co", "Co", "Co", "Co", "Co", "Si", "Si", "Si", "Si", "Si", "Si", "Si", "Si", "Si", "Si", "Co", "Co", "Co", "Co", "Co", "Co", "As", "As", "As", "As", "In", "In", "In", "In", "As", "As", "As", "As", "Ga", "Ga", "Ga", "Ga", "As", "As", "As", "As", "In", "In", "In", "In", "As", "As", "As", "As", "Ga", "Ga", "Ga", "Ga", "As", "As", "As", "As", "In", "In", "In", "In", "As", "As", "As", "As", "Ga", "Ga", "Ga", "Ga", "As", "As", "As", "As", "In", "In", "In", "In", "As", "As", "As", "As", "Ga", "Ga", "Co", "Co", "Co", "Co", "Co", "Co", "Si", "Si", "Si", "Si", "Si", "Si", "Si", "Si", "Si", "Si", "Co", "Co", "Co", "Co", "Co", "Si", "Si", "Si", "Si", "Si", "Si", "Si", "Si", "Si", "Si", "Co", "Co", "Co", "Co", "Co", "Si", "Si", "Si", "Si", "Si", "Si", "Si", "Si", "Si", "Si", "Co", "Co", "Co", "Co", "Co", "Si", "Si", "Si", "Si", "Si", "Si", "Si", "Si", "Si", "Si"], "cartesian_positions_angstrom": [[3.086, 0.207, -15.741], [4.735, 5.174, -15.647], [1.408, 3.577, -15.658], [8.058, 6.869, -15.632], [6.438, 1.87, -15.597], [4.686, 1.023, -14.376], [2.241, 1.871, -14.394], [1.459, 7.699, -14.396], [3.928, 6.85, -14.367], [5.527, 3.593, -14.321], [7.265, 0.131, -14.281], [0.592, 5.228, -14.313], [3.059, 4.385, -14.245], [8.171, 2.72, -14.27], [6.382, 6.041, -14.245], [6.455, 1.894, -13.054], [3.868, 2.627, -13.002], [5.498, 7.76, -12.965], [2.246, 6.146, -12.941], [0.72, 0.924, -12.918], [7.249, 4.361, -12.914], [2.861, 8.263, -11.919], [0.913, 4.645, -11.768], [5.442, 3.576, -11.607], [7.233, 0.286, -11.513], [6.268, 6.108, -10.821], [2.055, 2.346, -10.69], [2.114, 6.463, -10.074], [6.272, 1.95, -9.69], [4.348, 6.162, -8.769], [8.169, 6.3, -8.75], [3.922, 2.006, -8.639], [0.267, 2.175, -8.592], [0.001, 0.029, -7.304], [8.372, 4.265, -7.289], [4.131, -0.096, -7.315], [4.191, 4.122, -7.324], [6.217, 8.32, -5.938], [6.267, 4.153, -5.938], [2.067, -0.033, -5.92], [2.129, 4.185, -5.916], [6.231, 6.231, -4.323], [6.231, 2.077, -4.323], [2.077, 6.231, -4.323], [2.077, 2.077, -4.323], [0.0, 6.231, -2.726], [8.308, 2.077, -2.726], [4.154, 6.231, -2.726], [4.154, 2.077, -2.726], [0.0, 0.0, -1.363], [8.308, 4.154, -1.363], [4.154, 0.0, -1.363], [4.154, 4.154, -1.363], [6.231, 8.308, 0.0], [6.231, 4.154, 0.0], [2.077, 0.0, 0.0], [2.077, 4.154, 0.0], [6.231, 6.231, 1.597], [6.231, 2.077, 1.597], [2.077, 6.231, 1.597], [2.077, 2.077, 1.597], [0.0, 6.231, 3.195], [8.308, 2.077, 3.195], [4.154, 6.231, 3.195], [4.154, 2.077, 3.195], [0.0, 0.0, 4.557], [8.308, 4.154, 4.557], [4.154, 0.0, 4.557], [4.154, 4.154, 4.557], [6.24, 8.155, 5.941], [6.218, 3.987, 5.916], [2.042, 0.078, 5.943], [2.11, 4.255, 5.924], [1.797, 2.205, 7.516], [6.266, 6.011, 7.578], [2.23, 6.33, 7.576], [6.098, 1.894, 7.58], [3.879, 1.909, 9.07], [0.149, 6.038, 9.142], [8.115, 2.561, 9.262], [4.256, 7.343, 9.255], [7.823, -0.014, 9.776], [4.759, 4.835, 9.754], [7.672, 4.55, 10.849], [2.839, 6.322, 10.911], [1.047, 1.421, 10.932], [3.52, 0.56, 11.016], [5.847, 7.966, 11.012], [4.334, 2.958, 11.038], [1.04, 5.451, 12.184], [1.786, 7.931, 12.22], [6.83, 6.261, 12.205], [7.644, 0.474, 12.294], [0.168, 2.993, 12.322], [6.025, 3.804, 12.292], [5.213, 1.342, 12.377], [3.503, 4.639, 12.303], [2.662, 2.201, 12.393], [4.306, 7.062, 12.426], [0.173, 7.101, 13.558], [3.476, 0.466, 13.604], [6.86, 2.128, 13.648], [1.821, 3.835, 13.632], [5.197, 5.446, 13.645], [6.845, 6.289, 14.972], [3.507, 4.63, 14.978], [0.189, 2.977, 15.003], [5.158, 1.295, 14.979], [1.831, 7.937, 14.958], [2.661, 2.134, 14.984], [7.667, 0.44, 14.976], [4.322, 7.117, 14.996], [0.994, 5.472, 14.968], [6.008, 3.787, 14.987], [7.657, 4.629, 16.339], [4.334, 2.957, 16.314], [1.013, 1.285, 16.321], [5.991, 7.948, 16.319], [2.659, 6.282, 16.323], [4.325, 7.114, 17.674], [1.01, 5.448, 17.687], [5.992, 3.785, 17.675], [2.67, 2.127, 17.668], [7.657, 0.46, 17.672], [0.18, 2.952, 17.665], [5.162, 1.3, 17.679], [1.836, 7.941, 17.671], [6.82, 6.287, 17.676], [3.495, 4.616, 17.665], [5.154, 5.443, 19.014], [1.834, 3.781, 19.022], [6.835, 2.128, 19.02], [3.488, 0.47, 19.014], [0.185, 7.107, 19.022], [1.833, 7.952, 20.364], [6.834, 6.261, 20.349], [3.485, 4.628, 20.355], [0.187, 2.934, 20.376], [5.15, 1.318, 20.354], [5.985, 3.781, 20.364], [2.659, 2.118, 20.373], [7.679, 0.474, 20.356], [4.302, 7.099, 20.335], [0.994, 5.438, 20.39]]}}], "notes_on_the_results": {"notes": ["at electron barriers under 0.17 eV the Fermi level is inside r²SCAN's own conduction band, whose electrons may hold the barrier up", "the search could add or remove atoms at the chemical potentials given, as if from a reservoir, and the interface energy includes what that gained; had the two crystals been their only source, with pure elements left over or the alloy's proportions shifted, the same cells would give 2.42 J/m², or less if those elements reacted in turn", "along (001) this ordered alloy is a stack of pure planes, and the search tried only three of each face's four endings, so which parent compound's layer meets the contact, and a surplus of up to a plane, may come from that limit or from only a slight preference", "the calculated gap is 0.2 to 0.4 eV narrower than the measured one"]}, "run_times": ["structure search with the learned potential PET-MAD, 2 runs (137 to 144 atoms): 855 to 1,014 s each on 16 vCPUs (AMD EPYC).", "r²SCAN relaxation in our DFT code (144 atoms): 211 s on 16 vCPUs (AMD EPYC).", "r²SCAN single point in our DFT code (144 atoms): 813 s on 16 vCPUs (AMD EPYC)."]}